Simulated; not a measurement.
{"formula": "ThNi", "space_group": "Pnma", "property": "magnetic ground state among collinear orders", "method": {"name": "r²SCAN", "program": "dft", "known_error": "On metals of V to Ni other than oxides and halides in our tests, it told rightly whether a magnet has a net moment or is an antiferromagnet in 82 of 96, made strong magnets' net moments 14% too large on average, and gave moments to 13 of 22 that have no magnetic order. Its competing phases and elements may have used any of our builds. Put on one zero, their energies agreed within 0.13 meV per atom in nine of ten, but about one magnetic run in fifty ended in another state."}, "notes": ["The moments are spins alone, and a site's is that within a sphere whose radius is about 0.4 of its atom's shortest bond.", "A label such as Th1 counts that element's sites, in the structure's order.", "The values with spin–orbit coupling rest on a further run, with no atom moved and the spins started along c. All the others leave it out."], "caution": "Some of these results are doubtful; see the notes after them.", "values": {"magnetic_order": "ferromagnetic", "kind_of_order_is_decided_in_this_method": false, "net_moment_μB_per_formula_unit": 0.12, "magnetisation_T": 0.033, "site_moments_μB": {"Th1": 0.03, "Ni2": 0.05}, "spin_polarisation_at_fermi_level_percent": -9, "with_spin_orbit": {"net_spin_moment_μB_per_formula_unit": 0.1}, "without_it_on_the_same_k_points": {"net_spin_moment_μB_per_formula_unit": 0.12}, "list_of_orders": [{"order": "parallel spins", "energy_meV_per_magnetic_atom": 0}, {"order": "no moments", "energy_meV_per_magnetic_atom": 1.6}]}, "structure": {"cell": {"a": 14.01, "b": 4.272, "c": 5.728}, "sites": [["Th", "4c", 0.0338, 0.25, 0.2474], ["Th", "4c", 0.2838, 0.25, 0.0503], ["Ni", "4c", 0.1044, 0.25, 0.7666], ["Ni", "4c", 0.3554, 0.25, 0.5412]], "relaxed_in": "r²SCAN", "starting_structure": "a measured one from the Crystallography Open Database"}, "ground_state": {"method": "r²SCAN", "program": "dft", "energy_above_hull_meV_per_atom": 0}, "notes_on_the_results": {"notes": ["By their coarse meshes of k-points, the list's energies can be several meV off.", "The polarisation is averaged over about 0.1 eV, and is negative since it favours the minority spin.", "The magnetic order is undecided, since the lowest states are too close to rank with confidence. The values are for one of them. DFT often gives a metal weak moments that the real one lacks, so this one's may not be real.", "No state is clearly lower than this one, of those found from eight collinear starts. The list's distances and energies, per magnetic atom, are from rougher runs with fewer k-points, on the structure relaxed from parallel spins. With the full k-points, and relaxed only where that promised a gain, the best other state lies 0.8 meV per magnetic atom higher. One rougher run, whose opposed spins are slight within the atomic spheres, ended 0.1 meV per magnetic atom above parallel spins, and isn't counted among the other states. The atoms that count as magnetic here are half of the Th and all of the Ni."]}}